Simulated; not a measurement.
{"formula": "TiW7", "space_group": "P4/mmm", "property": "phonon spectrum", "method": {"name": "harmonic phonons by finite displacements in r²SCAN", "program": "The DFT code for the forces and phonopy 4.13 for the interpolation, with our own scripts for the force constants and sums", "known_error": "In our tests on crystals that r²SCAN makes metals without moments, the entropy at 298 K was typically 2% from the measured one and at worst 13% too low (13 crystals), the highest optical frequency at Γ, without any longitudinal shift, typically 4% and at worst 14% (14), and the zone's boundary wasn't tested."}, "notes": ["The force constants are from frozen waves at 8 distinct wavevectors, on a superlattice that is at least 12 Å across.", "The electrons are smeared by 0.15 eV, which weakens any anomaly that comes from the Fermi surface.", "The sums over the modes are given whether or not the crystal survives to each temperature, and leave out anharmonicity, thermal expansion and the electrons' part.", "The k-points can move a metal's low modes far: in our tests a denser mesh raised one by half in one metal, and made a large imaginary one real in another.", "An instability that the Fermi surface causes between the calculated wavevectors could be missed, as could a weak one to a uniform strain.", "The Debye temperature is that of a Debye spectrum with the same mean frequency, and can lie far from the usual one, which rests on the sound waves.", "The dispersion's lines are in the reciprocal axes of the conventional cell, and run from Γ up to the wave that doubles the primitive cell. A point with * is interpolated, which is least sure for the lowest branches, and can make a real mode imaginary.", "The values leave out spin–orbit coupling."], "structure": {"cell": {"a": 4.474, "c": 6.326}, "sites": [["Ti", "1a", 0, 0, 0], ["W", "1b", 0, 0, 0.5], ["W", "1c", 0.5, 0.5, 0], ["W", "1d", 0.5, 0.5, 0.5], ["W", "4i", 0, 0.5, 0.2507]], "relaxed_in": "r²SCAN", "starting_structure": "a calculated one from the Open Quantum Materials Database"}, "values": {"has_imaginary_modes": false, "highest_frequency_cm-1": 311, "optical_frequencies_at_gamma_cm-1": [133, 133, 134, 134, 156, 156, 157, 161, 178, 178, 178, 190, 191, 191, 202, 206, 206, 206, 300, 300, 311], "frequencies_at_zone_boundary_cm-1": {"Z": [67, 67, 76, 76, 122, 142, 160, 160, 164, 164, 167, 170, 170, 174, 174, 188, 188, 198, 208, 208, 211, 297, 297, 302], "X": [99, 102, 103, 113, 152, 154, 156, 158, 164, 166, 167, 168, 171, 176, 184, 185, 188, 197, 198, 203, 208, 297, 300, 300], "R": [121, 124, 125, 128, 128, 131, 140, 147, 168, 173, 174, 176, 178, 183, 189, 190, 193, 193, 196, 197, 200, 294, 298, 300], "M": [131, 131, 131, 132, 132, 133, 133, 136, 148, 152, 153, 153, 164, 172, 172, 176, 200, 204, 215, 215, 217, 283, 306, 306], "A": [139, 140, 140, 142, 142, 144, 147, 147, 149, 149, 150, 150, 151, 164, 164, 181, 203, 210, 210, 217, 217, 286, 304, 304]}, "dispersion_cm-1": {"(ζ, 0, 0)": {"ζ = 0": [0, 0, 0, 133, 133, 134, 134, 156, 156, 157, 161, 178, 178, 178, 190, 191, 191, 202, 206, 206, 206, 300, 300, 311], "ζ = 1/8*": [23, 30, 47, 135, 137, 137, 137, 153, 154, 159, 160, 175, 176, 178, 191, 193, 194, 202, 204, 206, 207, 300, 300, 309], "ζ = 1/4*": [49, 58, 92, 139, 139, 140, 144, 146, 155, 162, 166, 171, 175, 178, 190, 191, 196, 201, 202, 204, 208, 300, 300, 304], "ζ = 3/8*": [77, 85, 121, 127, 132, 146, 151, 157, 160, 163, 166, 171, 174, 179, 186, 189, 191, 197, 199, 204, 208, 299, 300, 300], "ζ = 1/2": [99, 102, 103, 113, 152, 154, 156, 158, 164, 166, 167, 168, 171, 176, 184, 185, 188, 197, 198, 203, 208, 297, 300, 300]}, "(ζ, ζ, 0)": {"ζ = 0": [0, 0, 0, 133, 133, 134, 134, 156, 156, 157, 161, 178, 178, 178, 190, 191, 191, 202, 206, 206, 206, 300, 300, 311], "ζ = 1/8*": [33, 34, 70, 136, 137, 140, 141, 153, 155, 157, 159, 173, 174, 177, 192, 193, 194, 203, 205, 206, 208, 299, 301, 307], "ζ = 1/4": [70, 70, 131, 143, 144, 145, 146, 148, 151, 153, 162, 166, 166, 172, 183, 184, 190, 206, 211, 211, 212, 297, 301, 302], "ζ = 3/8*": [105, 106, 135, 138, 140, 140, 149, 150, 153, 154, 155, 155, 164, 171, 173, 176, 189, 205, 214, 216, 216, 287, 304, 304], "ζ = 1/2": [131, 131, 131, 132, 132, 133, 133, 136, 148, 152, 153, 153, 164, 172, 172, 176, 200, 204, 215, 215, 217, 283, 306, 306]}, "(0, 0, ζ)": {"ζ = 0": [0, 0, 0, 133, 133, 134, 134, 156, 156, 157, 161, 178, 178, 178, 190, 191, 191, 202, 206, 206, 206, 300, 300, 311], "ζ = 1/8*": [16, 16, 35, 122, 122, 143, 143, 156, 156, 158, 163, 176, 176, 178, 188, 193, 193, 197, 206, 206, 209, 300, 300, 310], "ζ = 1/4*": [34, 34, 70, 107, 107, 152, 152, 158, 158, 161, 166, 173, 173, 177, 178, 193, 193, 196, 206, 206, 211, 298, 298, 307], "ζ = 3/8*": [52, 52, 91, 91, 101, 158, 158, 158, 161, 161, 165, 171, 171, 173, 175, 190, 190, 197, 207, 207, 211, 297, 297, 304], "ζ = 1/2": [67, 67, 76, 76, 122, 142, 160, 160, 164, 164, 167, 170, 170, 174, 174, 188, 188, 198, 208, 208, 211, 297, 297, 302]}}, "density_of_states": {"bin_width_cm-1": 20, "percent_of_modes": [0, 0, 1, 2, 3, 5, 9, 18, 23, 15, 13, 0, 0, 0, 6, 6]}, "mean_frequency_cm-1": 178, "mean_frequency_by_element_cm-1": {"Ti": 287, "W": 163}, "debye_temperature_of_the_mean_frequency_K": 342, "widest_gap_cm-1": 66, "branch_groups": [{"branches": 21, "range_cm-1": [0, 217], "kinetic_energy_percent": {"W": 99}}, {"branches": 3, "range_cm-1": [283, 311], "kinetic_energy_percent": {"Ti": 92}}], "zero_point_energy_meV_per_atom": 33.1, "vibrational_free_energy_meV_per_atom": {"50 K": 33, "100 K": 30, "200 K": 14, "298 K": -13, "600 K": -139, "1000 K": -365}, "vibrational_entropy_J_per_K_mol_atoms": {"50 K": 1.9, "100 K": 8.9, "200 K": 21.8, "298 K": 30.9, "600 K": 47.7, "1000 K": 60.3}, "isochoric_heat_capacity_J_per_K_mol_atoms": {"50 K": 5.3, "100 K": 15.0, "200 K": 21.6, "298 K": 23.3, "600 K": 24.5, "1000 K": 24.8}, "isochoric_specific_heat_at_298_K_J_per_g_K": 0.14, "mean_on_site_force_constant_N_per_m": {"Ti": 237, "W": 303}, "rms_displacement_along_one_axis_at_298_K_Å": {"Ti": 0.053, "W": 0.047}, "rms_displacement_along_one_axis_at_0_K_Å": {"Ti": 0.036, "W": 0.025}, "rms_displacement_by_axis_at_298_K_Å": {"Ti": {"c": 0.053, "perpendicular to c": 0.053}, "W": {"c": 0.047, "perpendicular to c": 0.047}}}, "ground_state": {"method": "r²SCAN", "program": "dft", "energy_above_hull_meV_per_atom": 0, "magnetic_order": "none"}, "notes_on_the_results": {"notes": ["The zone's boundary is listed only where a wave doubles the cell. The softest mode there has 100% of its kinetic energy on W, and moves the atoms mostly perpendicular to c. W moves furthest."]}, "run_times": {"this_property": ["r²SCAN single point (8 atoms, 768 k-points): 14 s on 4 vCPUs (AMD EPYC).", "r²SCAN single point, 34 runs: from 23 s (8 atoms, 768 k-points) to 2.2 min (32 atoms, 192 k-points) on 16 vCPUs (AMD EPYC), summing to 36 min.", "phonopy, phonon spectrum and thermal properties from given force constants (8 atoms): 3 s on 4 vCPUs (AMD EPYC).", "phonopy, phonon density of states from given force constants (8 atoms): 2 s on 4 vCPUs (AMD EPYC).", "phonopy, phonon dispersion from given force constants (8 atoms): 3 s on 4 vCPUs (AMD EPYC).", "Together these used 9.6 vCPU-hours."]}}